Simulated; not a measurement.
{"formula": "Mn3B4", "space_group": "Immm", "property": "relaxed structure and ground state", "method": {"name": "B3LYP", "program": "dft", "in_general": "The crystal is relaxed with density functional theory in a plane-wave PAW code, using B3LYP, a hybrid functional that was fitted to molecules, with a fifth of exact exchange, with spin. DFT starts from a learned potential's guess (PET-MAD or PET-OMat) where that lies near the starting structure, and from the starting structure too where the guess goes far. A few collinear magnetic orders are tried wherever a moment survives, and the relaxation keeps the starting symmetry unless such an order lowers it. All this is at 0 K, for perfectly ordered crystals, without zero-point energy, spin–orbit coupling, a Hubbard U or long-range dispersion forces. Here r²SCAN relaxes each crystal first and searches its magnetic orders. B3LYP then relaxes it again on a coarser k-mesh, and its energy is corrected to the usual mesh by the change that r²SCAN shows between the two. In HSE06, where we tested it, that leaves an error of about 2 meV per atom in an insulator, and up to 20 in a metal. Where both functionals give a crystal no moments and a gap of over 0.15 eV, and r²SCAN shows that the coarser mesh displaces its structure, that is corrected in the same way.", "caveats": ["In a magnetic alloy or element, B3LYP has several states of the d orbitals, and one of lower symmetry may lie below this one. In our tests in HSE06 one did in four of eight such metals, by 0.04 to 0.21 eV per atom. Opposed spins can themselves lower the symmetry and reach such a state, so the difference between the two orders may be off by as much."]}, "notes": ["In a magnetic alloy or element, B3LYP has several states of the d orbitals, and one of lower symmetry may lie below this one. In our tests in HSE06 one did in four of eight such metals, by 0.04 to 0.21 eV per atom. Opposed spins can themselves lower the symmetry and reach such a state, so the difference between the two orders may be off by as much.", "B3LYP began from r²SCAN's result, and ran on a coarser k-mesh. Its energy is corrected to the usual mesh by the change that r²SCAN shows between the two, which in a metal leaves it uncertain by 5 to 20 meV per atom."], "structure": {"cell": {"a": 2.954, "b": 3.102, "c": 13.005}, "sites": [["Mn", "2a", 0, 0, 0], ["Mn", "4j", 0.5, 0, 0.1871], ["B", "4i", 0, 0, 0.4338], ["B", "4j", 0.5, 0, 0.3599]], "relaxed_in": "B3LYP", "starting_structure": "a measured one from the Crystallography Open Database", "before_relaxation": {"space_group": "Immm", "cell": {"a": 2.96, "b": 3.032, "c": 12.86}, "sites": [["Mn", "2a", 0, 0, 0], ["Mn", "4j", 0.5, 0, 0.186], ["B", "4i", 0, 0, 0.443], ["B", "4j", 0.5, 0, 0.371]]}}, "values": {"volume_Å3_per_atom": 8.51, "density_g_per_cm3": 5.8, "formation_energy_eV_per_atom": -0.117, "band_gap_eV": 0.0, "magnetic_order": "ferromagnetic", "net_spin_moment_μB_per_formula_unit": 7.94, "largest_atomic_spin_moment_μB": 2.88}, "measured": ["Measured at an unlisted temperature: a = 2.960 Å, b = 3.032 Å and c = 12.860 Å (Acta Chemica Scandinavica, 1950; COD 1511484). The relaxed volume is 3.2% larger. Only the cell is compared, since that entry's coordinates are uncertain."], "notes_on_the_results": {"notes": ["Relaxed Mn₃B₄: space group Immm, 7 atoms in the primitive cell, 8.51 Å³ per atom, 5.80 g/cm³", "Neighbours: Mn1 has 12 B (8 at 2.31 and 4 at 2.39 Å) and 6 Mn (4 at 2.85 and 2 at 2.95 Å). Mn2 has 7 B (2 at 2.21, 4 at 2.23 and 1 at 2.25 Å) and 8 Mn (4 at 2.70, 2 at 2.85 and 2 at 2.95 Å). B1 has 3 B (1 at 1.72 and 2 at 1.76 Å) and 6 Mn (2 at 2.21 and 4 at 2.31 Å). B2 has 2 B at 1.76 Å (114° apart) and 7 Mn (4 at 2.23, 1 at 2.25 and 2 at 2.39 Å).", "DFT ends in this structure both from the starting structure and from a learned potential's guess. Those two relaxations were in r²SCAN, from whose result B3LYP went on.", "Formation energy: −0.117 eV per atom, from antiferromagnetic δ-Mn (space group Im-3m, not its usual form) and α-rhombohedral B (space group R-3m).", "Magnetism: undecided, since B3LYP can't rank its best parallel and opposed orders. The results here are for the one that is ferromagnetic, with a net moment of 7.94 μB per formula unit (μ₀M = 1.552 T). The moments within atomic spheres, whose radii are about 0.4 of each atom's shortest bond and so grow with it, are Mn1 2.88, Mn2 2.72, B1 −0.06, B2 −0.13 μB. r²SCAN searched the magnetic orders from 19 collinear starts, and its best with opposed spins was then relaxed in B3LYP too. In B3LYP that lies 2.9 meV per Mn above parallel spins, give or take 47 on these k-meshes, which is too little to rank them. In r²SCAN itself, the best order with opposed spins lies 34 meV per Mn above parallel spins.", "r²SCAN had relaxed the crystal to 8.13 Å³ per atom.", "Band gap (B3LYP): none, so it is a metal."]}, "run_times": {"this_calculation": ["r²SCAN single point, 14 runs: from 4 s (7 atoms, 576 k-points, light settings) to 13 s (14 atoms, 98 k-points, spin-polarised) on 4 vCPUs (AMD EPYC), summing to 1.9 min.", "r²SCAN single point, 14 runs (spin-polarised): from 5 s (14 atoms, 288 k-points, light settings) to 24 s (14 atoms, 780 k-points) on 16 vCPUs, summing to 2.2 min.", "r²SCAN relaxation, 6 runs (spin-polarised): from 7 s (7 atoms, 675 k-points, 6 steps) to 18 s (7 atoms, 1,600 k-points, 5 steps) on 16 vCPUs, summing to 70 s.", "r²SCAN relaxation (7 atoms, 243 k-points, spin-polarised, 6 steps): 15 s on 4 vCPUs (AMD EPYC).", "r²SCAN single point (7 atoms, 160 k-points, spin-polarised): 13 s on 4 vCPUs (AMD EPYC).", "B3LYP single point, 6 runs (spin-polarised): from 73 s to 8.6 min (both of those: 7 atoms, 200 k-points) on 16 vCPUs, summing to 26 min.", "B3LYP relaxation, 3 runs (spin-polarised): from 4.4 min (7 atoms, 200 k-points, 6 steps) to 41 min (14 atoms, 100 k-points, 9 steps) on 16 vCPUs, summing to 70 min.", "Together these used 27 vCPU-hours."]}}